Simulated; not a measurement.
{"formula": "KMnAs", "space_group": "P4/nmm", "property": "magnetic ordering temperature, exchange couplings and magnons", "method": {"name": "r²SCAN linear response, with a classical Monte Carlo", "program": "The DFT code and UppASD 6.0.2"}, "notes": ["The spins are turned slightly, with all the electrons free to relax, and the energy is mapped on E = −Σ J e·e over pairs of unit vectors, so a positive J favours parallel spins.", "The magnons are from linear spin-wave theory without anisotropy.", "The Curie–Weiss temperature is much rougher than an ordering temperature, and can have the wrong sign where couplings compete.", "A coupling's neighbours are the number of such pairs that an atom of its first site has, on average.", "With the same couplings, quantum spins S would have mean-field and Curie–Weiss temperatures (S + 1)/S times as large as these classical ones.", "The remaining notes are on the crystal's structure and ground state.", "Without a U, the gap in r²SCAN+rVV10 of a compound with moments on an open d shell can be several times too narrow.", "r²SCAN+rVV10 can choose the wrong magnetic order, or give one to a crystal that really has none."], "caution": "Some of these results are doubtful; see the notes after them.", "values": {"neel_temperature_K": 320, "mean_field_temperature_K": 1000, "curie_weiss_temperature_K": -1870, "model_keeps_the_order": true, "magnon_bandwidth_meV": 113, "fastest_magnon_speed_km_per_s": 33, "slowest_magnon_speed_km_per_s": 6.3, "mean_spins_with_what_they_induce_μB": {"Mn": 4.63}, "chief_couplings": [{"pair": "Mn–Mn", "distance_Å": 3.06, "neighbours": 4, "spins": "opposed", "J_meV": -92.7}, {"pair": "Mn–Mn", "distance_Å": 4.33, "neighbours": 4, "spins": "parallel", "J_meV": -28.1}, {"pair": "Mn–Mn", "distance_Å": 6.12, "neighbours": 4, "spins": "parallel", "J_meV": 0.45}, {"pair": "Mn–Mn", "distance_Å": 9.88, "neighbours": 8, "spins": "opposed", "J_meV": -0.17}]}, "structure": {"origin_choice": 2, "cell": {"a": 4.328, "c": 7.751}, "sites": [["K", "2c", 0.25, 0.25, 0.3547], ["Mn", "2a", 0.75, 0.25, 0], ["As", "2c", 0.25, 0.25, 0.8152]], "relaxed_in": "r²SCAN+rVV10", "starting_structure": "a calculated one from the Materials Project"}, "measured": ["The measured magnetic order is antiferromagnetic, by neutron diffraction, on a polycrystal (quoted by Volný et al., arXiv:2109.03348, 2021).", "A real order can be non-collinear, or repeat over a longer distance than any of the few arrangements that are calculated."], "ground_state": {"method": "r²SCAN+rVV10", "program": "dft", "energy_above_hull_meV_per_atom": 0, "magnetic_order": "antiferromagnetic"}, "notes_on_the_results": {"notes": ["In this calculation it is an insulator.", "All of one atom's couplings add up to: Mn +259 meV. In such a sum each counts as positive where it favours this order. The model fades them out between 7 and 14 Å, and each sum is of the faded ones, though the chief couplings are given whole. In the model, parallel spins lie 371 meV per spin above this order, with the structure held.", "In the model this order is stable against every small turn, so no spiral, canting or other order lies lower.", "In one direction its order has next to no stiffness, since its layers or chains are hardly coupled or since couplings cancel, and a lone layer or chain of such spins never quite orders. So the Monte Carlo's figure is only an estimate: the temperature at which the order spreads across the finite sample that was simulated, or across one of its layers. Whether and where the real crystal orders would depend on its anisotropy and on quantum fluctuations, which are left out. Couplings that oppose this order cancel 31% of those that favour it. The Monte Carlo's figure is sensitive to errors in that share.", "The response is on a k-mesh of 98 points, with a smearing of 0.05 eV.", "For Cr, Mn, Fe and Ni, r²SCAN's couplings are usually too strong (judging by Alaei et al., arXiv:2504.15764). Classical spins order too low, which partly hides that in the temperature."]}, "run_times": {"this_property": ["r²SCAN single point (12 atoms, 50 k-points, spin-polarised, light settings): 10 s on 4 vCPUs (AMD EPYC).", "r²SCAN single point with exchange couplings (12 atoms, 98 k-points, spin-polarised): 75 s on 16 vCPUs (Intel Xeon).", "UppASD, classical Heisenberg Monte Carlo temperature scan with the model's ground state and spin waves (4 spins and 316 couplings per cell, supercells of some thousands of spins): 3.8 min on 2 vCPUs (AMD EPYC).", "Together these used 28 vCPU-minutes."]}}